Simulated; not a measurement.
{"formula": "Na2LiOCl", "space_group": "P4/mmm", "property": "relaxed structure and formation energy", "method": {"name": "r²SCAN", "program": "dft", "known_error": "On oxides and halides in our tests, it missed measured formation enthalpies by 0.07 eV per atom and volumes by 1% on average. Its competing phases and elements may have used any of our builds. Put on one zero, their energies agreed within 0.13 meV per atom in nine of ten, but about one magnetic run in fifty ended in another state."}, "notes": ["A learned potential took the relaxation's first steps, and DFT finished it. No distortion of lower symmetry was looked for, except any that an order of spins or orbitals brings, so the crystal may be unstable against one.", "The hull is built from a list of measured and predicted phases of these elements, in the same method. Most of those were relaxed by a learned potential and then loosely by DFT, which in a few left the potential's cell as it was.", "The formation energy is relative to bcc Na, bcc Li, O₂ molecules and Cl₂ molecules.", "Our list of phases has no other structure of this formula, so none was compared.", "The gap in r²SCAN is typically 20 to 30% too narrow, by our tests."], "structure": {"cell": {"a": 4.589, "c": 3.69}, "sites": [["Na", "2e", 0, 0.5, 0.5], ["Li", "1a", 0, 0, 0], ["O", "1b", 0, 0, 0.5], ["Cl", "1c", 0.5, 0.5, 0]], "relaxed_in": "r²SCAN", "before_relaxation": {"source": "a calculated one from the Alexandria database", "space_group": "P4/mmm", "cell": {"a": 4.657, "c": 3.751}, "sites": [["Na", "2e", 0, 0.5, 0.5], ["Li", "1a", 0, 0, 0], ["O", "1b", 0, 0, 0.5], ["Cl", "1c", 0.5, 0.5, 0]]}}, "values": {"formation_energy_eV_per_atom": -1.788, "energy_above_hull_meV_per_atom": 53, "cohesive_energy_eV_per_atom": 3.36, "band_gap_eV": 3.69, "gap_is_direct": false, "least_direct_gap_eV": 3.74, "density_g_per_cm3": 2.23, "volume_Å3_per_atom": 15.54, "magnetic_order": "none", "dimensions_of_bonding": 3, "is_polar": false, "nearest_neighbours_Å": {"Li–O": 1.84, "Na–O": 2.29, "Na–Cl": 2.94}, "neighbours": {"Na": "2 O at 2.29 Å (180° apart), 4 Li at 2.94 Å and 4 Cl at 2.94 Å [NaO₂Cl₄ octahedron, angles 78 to 102°]", "Li": "2 O at 1.84 Å (180° apart)", "O": "2 Li at 1.84 Å (180° apart) and 4 Na at 2.29 Å", "Cl": "8 Na at 2.94 Å"}, "shortest_distances_of_other_pairs_Å": {"Na–Na": 3.24, "Li–Li": 3.69}, "lowest_mixture_of_other_formulas": [{"formula": "NaCl", "space_group": "Fm-3m", "share_of_atoms": 0.4, "formation_energy_eV_per_atom": -2.098, "structure_is_from": "the Materials Project"}, {"formula": "Li2O", "space_group": "Fm-3m", "share_of_atoms": 0.3, "formation_energy_eV_per_atom": -1.982, "structure_is_from": "the Materials Project"}, {"formula": "Na2O", "space_group": "Fm-3m", "share_of_atoms": 0.3, "formation_energy_eV_per_atom": -1.356, "structure_is_from": "the Materials Project"}], "energy_above_that_mixture_meV_per_atom": 53}, "notes_on_the_results": {"notes": ["Through its 2 O and 4 Cl, Na shares faces with 4 Na, edges with 4 Na, and corners with 14 Na (Na–O/Cl–Na 113 to 180°). That count leaves out Li.", "No moments survive from a start with parallel spins.", "The band gap is indirect, from R to Γ. The least direct gap lies at Γ."]}, "run_times": {"relaxation_and_ground_state": ["The learned potential PET-MAD, first guess at the structure, which DFT may not use (5 atoms): 8 s on 4 vCPUs (AMD EPYC).", "r²SCAN single point, 2 runs (5 atoms): 8 s (108 k-points, spin-polarised) and 9 s (448 k-points) on 4 vCPUs (Intel Xeon).", "r²SCAN relaxation (5 atoms, 108 k-points, 4 steps): 6 s on 4 vCPUs (Intel Xeon).", "r²SCAN single point with band energies, 2 runs (5 atoms, 108 k-points): 7 s (bands at 17 k-points) and 9 s (bands at 99 k-points) on 4 vCPUs (Intel Xeon).", "Together these used 3.1 vCPU-minutes."]}}